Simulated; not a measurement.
{"material": "V3B2", "structure_type": "space group P4/mbm", "space_group": "P4/mbm (127)", "method": "Plane-wave PAW DFT, on a perfect, fully ordered crystal. r²SCAN, PBEsol and RPBE each relaxed it at 0 K within its space group, and searched its primitive cell for a lower electronic or magnetic state. Each keeps its own lattice. The main method is r²SCAN, whose lattice and moments any further method takes, with no such search. Spin–orbit coupling is left out unless it's named. Each film or square line is a flawless single crystal at 295 K, with the bulk's bands, and with walls that are assumed to scatter every electron diffusely. Grain boundaries, liners, surface states and confinement are left out, so the narrowest widths only show that model's limit. It's solved in the relaxation-time approximation, in which each state takes the transport time of the nearest patch of the Fermi surface in the bulk's full Boltzmann solution for scattering by phonons. A mean is over 192 evenly spread orientations, as for long grains in series.", "lab_check": "This model passed its lab check on elemental metals' films. With diffuse faces the main method differed from 16 measured rises in resistivity of thin single-crystal films, of 6 elemental metals and nearly all from one laboratory, by 39% on average (12 too low), where our limit for passing is 50%, and gave about half of the one magnet's. It differed from 12 less certain values by a factor of 1.5 on average. An earlier study of this model missed a stricter limit on more films. Lines are unchecked. No compound has a firm check.", "conventional_cell_by_method": {"r²SCAN": {"a_A": 5.7008, "c_A": 3.0054}, "PBEsol": {"a_A": 5.6778, "c_A": 2.9829}, "RPBE": {"a_A": 5.7586, "c_A": 3.0363}}, "primitive_cell_in_r²SCAN": {"vectors_A": [[5.7008, 0.0, 0.0], [0.0, 5.7008, 0.0], [0.0, 0.0, 3.0054]], "fractional_sites": [["V", 0.0, 0.0, 0.0], ["V", 0.5, 0.5, 0.0], ["V", 0.1784, 0.6784, 0.5], ["V", 0.8216, 0.3216, 0.5], ["V", 0.3216, 0.1784, 0.5], ["V", 0.6784, 0.8216, 0.5], ["B", 0.3893, 0.8893, 0.0], ["B", 0.6107, 0.1107, 0.0], ["B", 0.1107, 0.3893, 0.0], ["B", 0.8893, 0.6107, 0.0]]}, "largest_difference_from_a_fuller_solution_on_the_Cartesian_axes_at_5_to_20_nm_percent": {"r²SCAN": 1.6, "PBEsol": 1.7, "RPBE": 1.4}, "widths_nm": [2, 3, 4, 5, 7, 10, 15, 20, 30, 50], "mean_resistivity_uohm_cm": {"r²SCAN": {"bulk": 10.2, "film": [41.6, 32.3, 27.4, 24.2, 20.5, 17.5, 15.0, 13.8, 12.5, 11.5], "line": [83.0, 59.1, 47.1, 39.8, 31.3, 24.9, 19.9, 17.3, 14.8, 12.8]}, "PBEsol": {"bulk": 9.47, "film": [38.8, 30.2, 25.5, 22.6, 19.1, 16.3, 14.1, 12.9, 11.7, 10.7], "line": [77.7, 55.4, 44.1, 37.3, 29.4, 23.3, 18.6, 16.2, 13.8, 12.0]}, "RPBE": {"bulk": 10.9, "film": [42.2, 32.9, 28.0, 24.9, 21.1, 18.1, 15.7, 14.5, 13.2, 12.2], "line": [82.9, 59.3, 47.4, 40.2, 31.8, 25.5, 20.5, 17.9, 15.4, 13.5]}}, "least_and_most_of_the_orientations_tried_in_r²SCAN_uohm_cm": {"film": {"5 nm": [16.2, 40.7], "10 nm": [11.8, 26.5], "20 nm": [9.37, 18.9]}, "line": {"5 nm": [27.0, 57.3], "10 nm": [17.1, 34.3], "20 nm": [11.9, 22.6]}}, "by_top_face_in_r²SCAN_uohm_cm": {"(001), with the current along [100]": {"film": {"5 nm": 40.7, "10 nm": 26.5, "20 nm": 18.9}, "line": {"5 nm": 57.3, "10 nm": 34.3, "20 nm": 22.6}}, "(001), with the current at right angles to [100]": {"film": {"5 nm": 40.7, "10 nm": 26.5, "20 nm": 18.9}, "line": {"5 nm": 57.3, "10 nm": 34.2, "20 nm": 22.6}}, "(100), with the current along [001]": {"film": {"5 nm": 16.3, "10 nm": 12.0, "20 nm": 9.44}, "line": {"5 nm": 27.0, "10 nm": 17.1, "20 nm": 11.9}}, "(100), with the current at right angles to [001]": {"film": {"5 nm": 27.9, "10 nm": 20.3, "20 nm": 16.0}, "line": {"5 nm": 57.3, "10 nm": 34.2, "20 nm": 22.6}}, "(110), with the current along [001]": {"film": {"5 nm": 16.2, "10 nm": 11.8, "20 nm": 9.37}, "line": {"5 nm": 27.0, "10 nm": 17.1, "20 nm": 11.9}}, "(110), with the current at right angles to [001]": {"film": {"5 nm": 23.6, "10 nm": 17.9, "20 nm": 14.8}, "line": {"5 nm": 52.3, "10 nm": 31.9, "20 nm": 21.5}}, "(101), with the current along [010]": {"film": {"5 nm": 35.9, "10 nm": 24.2, "20 nm": 17.9}, "line": {"5 nm": 57.3, "10 nm": 34.2, "20 nm": 22.5}}, "(101), with the current at right angles to [010]": {"film": {"5 nm": 27.5, "10 nm": 19.3, "20 nm": 14.9}, "line": {"5 nm": 43.1, "10 nm": 26.9, "20 nm": 18.6}}, "(111), with the current along [10-1]": {"film": {"5 nm": 25.9, "10 nm": 18.7, "20 nm": 14.7}, "line": {"5 nm": 43.0, "10 nm": 26.8, "20 nm": 18.5}}, "(111), with the current at right angles to [10-1]": {"film": {"5 nm": 28.7, "10 nm": 20.2, "20 nm": 15.6}, "line": {"5 nm": 47.1, "10 nm": 28.9, "20 nm": 19.7}}}, "mean_resistivity_of_a_10_nm_line": {"range_across_methods_as_percent_of_their_mean": 8.6, "over_copper's_in_the_same_functional": {"r²SCAN": 3.07, "PBEsol": 2.91, "RPBE": 2.93}}, "mean_resistivity_of_a_5_nm_line": {"range_across_methods_as_percent_of_their_mean": 7.4, "over_copper's_in_the_same_functional": {"r²SCAN": 2.74, "PBEsol": 2.6, "RPBE": 2.6}}, "run_times": ["r²SCAN relaxation of the crystal, with a search for lower electronic states, in the DFT code (10 atoms): 183 s on 32 vCPUs (Intel Xeon).", "PBEsol relaxation of the crystal, with a search for lower electronic states, in the DFT code (10 atoms): 29 s on 32 vCPUs (AMD EPYC).", "RPBE relaxation of the crystal, with a search for lower electronic states, in the DFT code (10 atoms): 48 s on 32 vCPUs (Intel Xeon).", "r²SCAN phonons and phonon-limited resistivity, in the DFT code (10 atoms): 112 s on one H100.", "PBEsol phonons and phonon-limited resistivity, in the DFT code (10 atoms): 66 s on one H100.", "RPBE phonons and phonon-limited resistivity, in the DFT code (10 atoms): 78 s on one H100."]}